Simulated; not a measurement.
{"formula": "Al4Sb3As", "space_group": "P-43m", "property": "point defect", "of": {"defect": "Sb vacancy"}, "method": {"name": "DD-RSH-CAM supercell at one k-point, with the atoms relaxed from where r²SCAN+rVV10 left them after a search in PBEsol, and corrected for its size, with r²SCAN+rVV10's changes of energy in a larger supercell of 96 atoms", "program": "Our DFT code for the hybrid's energies, with VASP 6.6.1 for the search and the defect's orbitals, our DFT code for the band gap and the permittivities, and pydefect 0.10.1 for the correction", "known_error": "Seven anion vacancies' levels were 0.2 eV from measured ones on average; those tests had no larger supercell and no relaxation in the hybrid. Those checks against measurement, and any on this hybrid's levels in the notes, took its energies from VASP, and weren't repeated with our DFT code's, which are used here."}, "notes": ["Charges from +3 to −3 were calculated, in a supercell of 48 atoms whose images lie 10.5 Å apart. There, at one mean-value k-point, away from Γ, VASP relaxed 19 defect structures with PBEsol, and then, with r²SCAN+rVV10, the best at each charge that the defect held. A relaxation stops, often at its first step in the second functional, once it is predicted to gain under 4 meV more in the first or 8 meV in the second, and that gain is counted. One that runs out of steps may have up to 50 meV left. The size correction (after Kumagai and Oba) uses a static permittivity of 11.3.", "The remaining notes are on the crystal's structure and ground state.", "Without spin–orbit coupling, a narrow gap in r²SCAN+rVV10 of a compound of Sb, Te, Hg or Tl can be too wide as well as too narrow.", "With spin–orbit coupling a gap in r²SCAN+rVV10 is usually too narrow, so it needn't be nearer the real one than the gap without."], "caution": "Some of these results are doubtful; see the notes after them.", "values": {"host_band_gap_eV": 1.48, "stable_charges": [3, 1, -1], "transition_levels": [{"charges": "+3/+1", "above_valence_band_eV": 0.04, "below_conduction_band_eV": 1.44}, {"charges": "+1/-1", "above_valence_band_eV": 0.64, "below_conduction_band_eV": 0.84}]}, "structure": {"cell": {"a": 6.035}, "sites": [["Al", "4e", 0.2402, 0.2402, 0.2402], ["Sb", "3c", 0, 0.5, 0.5], ["As", "1a", 0, 0, 0]], "relaxed_in": "r²SCAN+rVV10", "starting_structure": "an ordered model of a disordered alloy, made by putting other elements into a structure from the Materials Project or the Crystallography Open Database and relaxing it with the learned potential PET-OMat"}, "ground_state": {"method": "r²SCAN+rVV10", "program": "our DFT code", "energy_above_hull_meV_per_atom": 25, "magnetic_order": "none"}, "notes_on_the_results": {"notes": ["VASP then relaxed the perfect cell and seven of the defect's structures in DD-RSH-CAM, on the same lattice but without dispersion forces. The perfect cell's atoms hardly moved. The valence-band top is the perfect cell's highest level, moved by r²SCAN's step from its k-point to the true top, and the gap of 1.5 eV is DD-RSH-CAM's by our DFT code. These values leave out spin–orbit coupling, which narrows the ground state's gap by 0.18 eV. DD-RSH-CAM's share of exact exchange falls from 100% at short range to 10% at long range, which is the inverse of the crystal's electronic permittivity, and is half way between at 0.4 Å. Our DFT code then relaxed each of VASP's DD-RSH-CAM supercells further, with its own PAW files, starting from VASP's spins, and sought no other spin. The hybrid's structures, energies and forces, the potentials for its size corrections and the perfect cell's moves, gain and levels are all our DFT code's. VASP's runs give only the shapes and heights of the defect's orbitals, which decide whether a state counts, and the atoms' shares of the spin.", "With r²SCAN+rVV10, VASP also relaxed the states that are stable or nearly so in a larger supercell, of 96 atoms whose images lie 14.8 Å apart, and corrected them likewise. That changed their energies by −0.11 eV at +3, −0.11 eV at +2, −0.10 eV at +1, −0.18 eV at 0, −0.14 eV at −1 and −0.27 eV at −2. DD-RSH-CAM wasn't run in that cell, and its energies at those charges are given the same changes.", "As the Fermi level rises through the gap, the defect's charge goes from +3 to +1, then −1. (+3/+1) lies 0.04 eV above the valence-band top and 1.44 eV below the conduction-band bottom. It takes more than one electron at once (negative U), and there the charge +2 lies 0.19 eV higher. (+1/−1) lies 0.64 eV above the valence-band top and 0.84 eV below the conduction-band bottom. It takes more than one electron at once (negative U), and there the charge 0 lies 0.12 eV higher.", "Counting from the valence-band top, the study from r²SCAN+rVV10's energies, in HSE06's gap of 1.4 eV, has (+1/−1) at 0.55 eV. That puts (+1/−1) 0.87 eV below HSE06's conduction-band bottom.", "At a charge of +3, its 4 nearest Al (at first 2.65 Å away) move about 0.5 Å outwards. At a charge of +1, its 4 nearest Al (at first 2.65 Å away) move by up to 0.4 Å outwards and 0.5 Å inwards. At a charge of −1, its 4 nearest Al (at first 2.65 Å away) move about 0.45 Å inwards.", "At a charge of −3 it can rearrange, but the best such structure that was found misses being stable by 0.52 eV where it comes nearest: its 4 nearest Al (at first 2.65 Å away) move about 0.75 Å inwards.", "The following capture's numbers are only for information, and aren't settled, since one of its two states isn't counted as stable. At a charge of 0 the defect can capture a hole from the valence-band top, which frees 0.76 eV. The atoms then move, and give 0.68 eV to phonons, so the emission peaks at 0.08 eV. By the forces that set off that motion, the phonons' mean energy is 15 meV, and so the Huang–Rhys factor is 47. That makes the band 0.23 eV wide at half its height in the cold, and 0.45 eV at 300 K. The two states' parabolas cross 0.00 eV up, which is the classical barrier to capture without light. Any error in DD-RSH-CAM's gap passes into these energies. This capture is at the level (+1/0), 0.76 eV above the valence-band top and 0.71 eV below the conduction-band bottom. That isn't among the levels above, since the state at a charge of 0 misses being stable by 0.12 eV where it comes nearest. In that state, with one unpaired electron and 63% of the atoms' spin on four Al and four Sb, its 4 nearest Al (at first 2.65 Å away) move about 0.4 Å inwards.", "That near the valence-band top, and at so high a charge, (+3/+1) may not lie in the gap at all, given the error of the correction for the cell's size."]}, "run_times": {"this_property": ["Our DFT code, r²SCAN DFPT permittivity and Born charges with their ground state (8 atoms, 5×5×5 k-mesh, 5×5×5 k-mesh for the density and further k-points of its own for the field's response): 13 s on 16 vCPUs (AMD EPYC).", "Our DFT code, RPA@r²SCAN dielectric matrix at one q-point with its ground state (8 atoms, 4 k-points, 917 empty bands, 150 eV screening cutoff): 12 s on 16 vCPUs (AMD EPYC).", "Our DFT code, DD-RSH-CAM single point (8 atoms, 5×5×5 k-mesh): 19 s on 16 vCPUs (AMD EPYC).", "Our DFT code, DD-RSH-CAM's screened stand-in single point with band energies (8 atoms, 5×5×5 k-mesh, bands at 1 k-point): 40 s on 16 vCPUs (AMD EPYC).", "Our DFT code, r²SCAN single point, 2 runs (8 atoms): 6 s (54 k-points) and 7 s (256 k-points) on 4 vCPUs (AMD EPYC).", "Our DFT code, r²SCAN single point with band energies, 3 runs (8 atoms): from 5 s (54 k-points, bands at 4 k-points) to 6 s (5×5×5 k-mesh, bands at 4 k-points) on 4 vCPUs (AMD EPYC), summing to 17 s.", "Our DFT code, HSE06 single point with band energies (8 atoms, 5×5×5 k-mesh, bands at 1 k-point): 32 s on 16 vCPUs (AMD EPYC).", "Our DFT code, r²SCAN DFPT Γ-point phonons, permittivity and Born charges with their ground state (8 atoms, 5×5×5 k-mesh, 5×5×5 k-mesh for the density and further k-points of its own for the field's response): 25 s on 16 vCPUs (AMD EPYC).", "pydefect, finite-size charge corrections, 41 runs: 2 to 4 s each on 4 vCPUs, summing to 91 s.", "Our DFT code, DD-RSH-CAM single point of a supercell, 2 runs (1 k-point): 2.2 min (47 atoms) and 3.3 min (48 atoms) on 4 vCPUs (Intel Xeon).", "Our DFT code, DD-RSH-CAM further relaxation of a supercell's atoms, 8 runs (1 k-point): from 2.7 min (47 atoms, 3 steps) to 23 min (47 atoms, spin-polarised, 4 steps) on 4 vCPUs (Intel Xeon), summing to 85 min.", "Its runs, timed or not, include those on the perfect crystal, and the semilocal search for the defect's structures."]}}